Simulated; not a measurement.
{"formula": "Ti4GeSi", "space_group": "P4/mcc", "property": "plasma frequency and Fermi velocity", "method": {"name": "r²SCAN", "program": "The DFT code and BoltzTraP2 26.3.1", "known_error": "In our tests on 28 metals, its plasma frequencies missed the measured ones by 13% in the median and were mostly too high, most of all in the magnets Fe and FeSn, at 1.7 and 2.6 times the measured."}, "notes": ["BoltzTraP2 interpolated the bands from 12837 irreducible k-points. The sums over the Fermi surface are at 300 K, without spin–orbit coupling. The plasma frequency is Drude's, unscreened. All electrons are taken to have one mean free path λ, which isn't calculated. Correlations that make electrons heavier are left out."], "structure": {"cell": {"a": 6.158, "c": 4.994}, "sites": [["Ti", "8m", 0.156, 0.3503, 0], ["Ge", "2a", 0, 0, 0.25], ["Si", "2c", 0.5, 0.5, 0.25]], "relaxed_in": "r²SCAN", "starting_structure": "a calculated one from the Alexandria database"}, "values": {"plasma_frequency_eV": 3.06, "rms_fermi_velocity_1e5_m_per_s": 3.53, "resistivity_times_mean_free_path_1e-16_ohm_m2": 20.0, "lowest_plasma_frequency_eV": 2.5, "highest_plasma_frequency_eV": 3.95, "resistivity_times_mean_free_path_along_best_axis_1e-16_ohm_m2": 12.5, "resistivity_times_mean_free_path_along_worst_axis_1e-16_ohm_m2": 28.7}, "ground_state": {"method": "r²SCAN", "program": "dft", "energy_above_hull_meV_per_atom": 44, "magnetic_order": "none"}, "notes_on_the_results": {"notes": ["The plasma frequency is 2.50 eV in the ab plane and 3.95 along c, with a root mean square of 3.06. On their own k-mesh, these sums have 0.45 states per eV and atom at the Fermi level.", "The resistivity times λ is 28.7 × 10⁻¹⁶ Ω m² in the ab plane and 12.5 along c, with a harmonic mean of 20.0."]}, "run_times": {"this_property": ["r²SCAN single point with band energies (12 atoms, 250 k-points, bands at 54 k-points): 22 s on 4 vCPUs (AMD EPYC).", "r²SCAN single point with band energies, 22 runs (12 atoms, 250 k-points): from 12 s (bands at 120 k-points) to 2.0 min (bands at 1,604 k-points) on 16 vCPUs (AMD EPYC), summing to 12 min.", "BoltzTraP2, band interpolation and Boltzmann transport, 5 runs (12 atoms, 10 bands): from 4 s (54 irreducible k-points) to 24 s (1,768 irreducible k-points) on 4 vCPUs (AMD EPYC), summing to 42 s.", "BoltzTraP2, band interpolation and Boltzmann transport, 2 runs (12 atoms, 10 bands): 2.3 min (4,686 irreducible k-points) and 18 min (12,837 irreducible k-points) on 32 vCPUs (AMD EPYC).", "Together these used 14 vCPU-hours."]}}